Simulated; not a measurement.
{"formula": "BaSrSi", "space_group": "Pnma", "property": "refractive index and optical absorption", "method": {"name": "r²SCAN by independent particles, moved to HSE06's gap, without excitons, local fields, phonons or spin–orbit coupling", "program": "dft", "known_error": "In our tests on 54 crystals with direct gaps over 1.2 eV, it missed the refractive index measured below the gap by 3% on average, while Abbe numbers were about a quarter too high, and absorption near the edge was often only half the measured."}, "caution": "Some of these results are doubtful; see the notes after them.", "structure": {"cell": {"a": 8.598, "b": 5.25, "c": 9.614}, "sites": [["Ba", "4c", 0.0259, 0.25, 0.1754], ["Sr", "4c", 0.1447, 0.25, 0.579], ["Si", "4c", 0.2671, 0.25, 0.8971]], "relaxed_in": "r²SCAN", "starting_structure": "a calculated one from the Alexandria database"}, "values": {"refractive_index_at_long_wavelengths": 3.85, "electronic_permittivity": 14.8, "refractive_index_at_589_nm": 3.61, "refractive_index_at_589_nm_by_polarisation": {"along a": 3.52, "along b": 3.19, "along c": 4.1}, "birefringence_at_long_wavelengths": 0.359, "birefringence_at_589_nm": 0.911, "abbe_number": null, "onset_of_direct_absorption_at_1_per_μm_eV": 0.37, "onset_above_band_gap_eV": 0.02, "onset_of_direct_absorption_at_10_per_μm_eV": 1.38, "direct_absorption_at_589_nm_per_μm": 44, "efficiency_of_an_ideal_solar_cell_0.5_μm_thick_by_direct_absorption_percent": 6.8}, "ground_state": {"method": "r²SCAN", "program": "dft", "energy_above_hull_meV_per_atom": 0, "magnetic_order": "none"}, "notes_on_the_results": {"notes": ["Every transition is moved up by 0.18 eV, which makes the least direct gap 0.34 eV, as in HSE06. That is also its band gap.", "The transition across r²SCAN's least direct gap, at Γ, is allowed: its Kane energy 2|p|²/m is 1.06 eV, as a mean over polarisations (0.00 along a, 3.2 along b and 0.00 along c).", "Some polarisation reaches 1 per μm at 0.34 eV, and at 0.91 eV all of them do, a spread of 0.56 eV. By axis, it is first reached at 0.69 eV along a, 0.34 eV along b and 0.91 eV along c.", "Up to 7 eV, the mean ε₂, smoothed, has a peak of 16 at 2.0 eV.", "Light of 589 nm lies above the direct gap, so the index there is the real part of a complex one, which we haven't tested and which can change fast with the wavelength. The mean index doesn't rise from 656 nm to 486, where it is 4.23 and 3.13, so it has no Abbe number.", "Sunlight (AM1.5G) offers 67.9 mA/cm² above the band gap of 0.34 eV, of which a film 500 nm thick on a mirror, with no reflection at its front, absorbs 65.9. With only the radiative loss of a perfect absorber with that gap, a film's efficiency would be 6.8%. That is as uncertain as the absorption near the edge.", "The shift exceeds the gap that it corrects, so the strength of the absorption near the edge is uncertain.", "The onsets share the error of HSE06's gap. In our tests on 27 semiconductors to which it gave under 1 eV, HSE06 missed the measured gap by 0.2 eV on average.", "The remaining notes are on the crystal's structure and ground state.", "Learned potentials relaxed some other structures of this formula and put them higher, and DFT didn't calculate them, so one may still be lower.", "In r²SCAN, a gap as narrow as this crystal's is often half the real one, or less."]}, "run_times": {"this_property": ["HSE06 single point with band energies, 3 runs (12 atoms, 54 k-points): from 18 s (bands at 6 k-points) to 34 s (bands at 5 k-points) on 32 vCPUs (AMD EPYC), summing to 78 s.", "r²SCAN single point with independent-particle optics, 2 runs (12 atoms, 90 k-points): 30 s (1 k-point for the optics, 57 empty bands) and 27 min (114 empty bands) on 4 vCPUs (AMD EPYC).", "Together these used 2.5 vCPU-hours."]}}